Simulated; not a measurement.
{"formula": "GaAlN2", "space_group": "I-42d", "property": "point defect", "of": {"defect": "Mg on Al's site"}, "method": {"name": "HSE06 supercell at one k-point, with the atoms held where r²SCAN left them after a search in PBEsol, and corrected for its size", "program": "VASP 6.6.1, with our DFT code for the band gap and the permittivities, and pydefect 0.10.1 for the correction", "known_error": "Only two deep acceptors' levels were checked, which were 0.06 and 0.13 eV deeper than measured; it binds localised holes less deeply than our study in r²SCAN, by up to 2 eV in the widest gaps."}, "notes": ["Charges from +1 to −1 were calculated, in a supercell of 80 atoms whose images lie 9.9 Å apart. There, at one mean-value k-point, away from Γ, VASP relaxed seven defect structures with PBEsol, and then, with r²SCAN, the best at each charge that the defect held. A relaxation stops, often at its first step in the second functional, once it is predicted to gain under 4 meV more in the first or 8 meV in the second, and that gain is counted. One that runs out of steps may have up to 50 meV left. The size correction (after Kumagai and Oba) uses a static permittivity of 8.9.", "Only the nearest neighbours are listed, so longer bonds may be left out.", "The remaining notes are on the crystal's structure and ground state.", "The gap in r²SCAN is typically 20 to 30% too narrow, by our tests."], "caution": "Some of these results are doubtful; see the notes after them.", "structure": {"cell": {"a": 4.432, "c": 8.871}, "sites": [["Ga", "4a", 0, 0, 0], ["Al", "4b", 0, 0, 0.5], ["N", "8d", 0.2626, 0.25, 0.125]], "relaxed_in": "r²SCAN", "starting_structure": "a calculated one from the Alexandria database"}, "values": {"host_band_gap_eV": 4.23, "stable_charges": [0, -1], "further_charges_may_be_stable": true, "transition_levels": [{"charges": "0/-1", "above_valence_band_eV": 0.55, "below_conduction_band_eV": 3.68}]}, "ground_state": {"method": "r²SCAN", "program": "our DFT code", "energy_above_hull_meV_per_atom": 14, "magnetic_order": "none"}, "notes_on_the_results": {"notes": ["VASP then ran HSE06 on three of the defect's structures and on the perfect cell, with the atoms held. Those are the states that were stable in r²SCAN or might become so, and the hybrid hasn't tested any other charge. The valence-band top is the perfect cell's highest level, moved by r²SCAN's step from its k-point to the true top, and the gap of 4.2 eV is HSE06's by our DFT code.", "As the Fermi level rises through the gap, the defect's charge goes from 0 to −1. (0/−1) lies 0.55 eV above the valence-band top and 3.68 eV below the conduction-band bottom. No positive state was found to be stable in the gap (but no starting structure put a second hole into the first one's distortion).", "Counting from the valence-band top, the study from r²SCAN's energies, in the same gap, has (0/−1) at 0.84 eV. That study's energy at a charge of 0 isn't plain r²SCAN's, whose self-interaction tends to spread a carrier. The trapped hole's energy is taken from its orbital, as calculated in the same structure without that carrier.", "At a charge of −1, it has 4 N at 2.01 Å, where Al had 4 N at 1.89 Å. At a charge of 0, with one unpaired electron and 57% of the atoms' spin on one N, it has 4 N at 1.99 to 2.14 Å, where Al had 4 N at 1.89 Å.", "With self-interaction taken out, the study in r²SCAN traps a hole 0.84 eV from the valence-band top, at a charge of 0. Methods can differ by half an eV or more on such a carrier, even on one structure.", "These further numbers aren't settled. Another state at a charge of 0 isn't counted, since a carrier has a wide orbital, which in so small a cell gains too much by exchange with itself. If it is counted, then by HSE06's own states, at 0 and −1, (0/−1) lies 0.55 eV above the valence-band top. The energy of so spread a hole depends on the cell. At its one k-point, the perfect crystal's highest filled level lies 0.07 eV below the valence-band top, and the hole gains up to 0.15 eV by exchange with itself.", "HSE06 often makes so wide a gap too narrow, by a few tenths of an eV or, in the widest, by over 2 eV, so levels may lie further from one edge or both than is given, and one just inside the true gap may be missed.", "The remaining notes are on the crystal's structure and ground state.", "Another structure of this formula, one from the Materials Project in space group P3m1, lies 6 meV per atom below the crystal."]}, "run_times": {"this_property": ["Our DFT code, r²SCAN single point (8 atoms, 5×5×5 k-mesh): 5 s on 4 vCPUs (AMD EPYC).", "Our DFT code, HSE06 single point with band energies (8 atoms, 75 k-points, bands at 1 k-point): 14 s on 16 vCPUs (AMD EPYC).", "Our DFT code, r²SCAN single point with band energies (8 atoms, 245 k-points, bands at 4 k-points): 5 s on 4 vCPUs (AMD EPYC).", "Our DFT code, r²SCAN DFPT Γ-point phonons, permittivity and Born charges with their ground state (8 atoms, 5×5×5 k-mesh, further k-points of its own for the field's response): 22 s on 4 vCPUs (AMD EPYC).", "pydefect, finite-size charge corrections, 10 runs: 2 to 4 s each on 4 vCPUs, summing to 27 s.", "Its runs, timed or not, include those on the perfect crystal, and the semilocal search for the defect's structures."]}}